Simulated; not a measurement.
{"formula": "Pb2O3", "space_group": "P2_1/c", "property": "core-level binding energy in X-ray photoemission", "of": {"line": "O 1s"}, "method": {"name": "HSE06 without the valence electrons' spin–orbit coupling, with a core electron taken out of one atom in a supercell of 40 atoms, and the valence electrons relaxed (ΔSCF)", "program": "dft", "known_error": "In our tests without moments, this calculation in HSE06 missed 25 measured lines of B to Ti by 0.45 eV on average, mostly on the low side."}, "notes": ["The hole leaves the supercell charged. The DFT code adds 0.37 eV for its periodic images, with the electrons' permittivity of 6.4 to 6.7 that it gives in r²SCAN.", "Counted from the valence band's top, an energy tells as much of that top as of the atom's charge, and a spectrum that is counted from the Fermi level would lie higher.", "The sites of O are numbered as the structure lists them, and a value without a site is the mean over its atoms.", "The energies are the calculation's own, with no measured line to set their scale. In the supercell, the DFT code's search for a lower state of the electrons was off. Satellites, vibrations and surfaces are left out.", "The remaining notes are on the crystal's structure and ground state.", "The gap in r²SCAN is typically 20 to 30% too narrow, by our tests."], "caution": "The crystal's structure or ground state is in some doubt; see the notes after the results.", "structure": {"cell": {"a": 7.601, "b": 5.673, "c": 7.879, "beta": 113.02}, "sites": [["Pb", "4e", 0.0871, 0.2457, 0.1165], ["Pb", "4e", 0.3876, 0.7423, 0.8499], ["O", "4e", 0.0629, 0.0697, 0.3584], ["O", "4e", 0.1907, 0.5899, 0.551], ["O", "4e", 0.3677, 0.1272, 0.7621]], "relaxed_in": "r²SCAN", "starting_structure": "a calculated one from the Materials Project"}, "values": {"binding_energy_from_the_valence_band_top_eV": 526.89, "binding_energy_from_the_valence_band_top_by_site_eV": {"O1": 527.07, "O2": 526.84, "O3": 526.77}, "counted_from": "the valence band's top"}, "ground_state": {"method": "r²SCAN", "program": "dft", "energy_above_hull_meV_per_atom": 9, "magnetic_order": "none"}, "notes_on_the_results": {"notes": ["The same calculation in plain r²SCAN gives a mean of 528.01 eV. Part of that difference is the core's own, and alike in all of the element's crystals.", "The remaining notes are on the crystal's structure and ground state.", "Learned potentials relaxed some other structures of this formula and put them higher, and DFT didn't calculate them, so one may still be lower."]}, "run_times": {"this_property": ["HSE06 single point (20 atoms, 32 k-points): 25 s on 16 vCPUs (AMD EPYC).", "r²SCAN DFPT permittivity and Born charges with their ground state (20 atoms, 60 k-points, further k-points of its own for the field's response): 40 s on 16 vCPUs (AMD EPYC).", "pydefect, image-charge correction: 2 s on 4 vCPUs (AMD EPYC).", "HSE06 ΔSCF core-level binding energy from a ground state and a spin-polarised core-hole run, 3 runs (40 atoms, 16 k-points): 16 to 19 min each on 32 vCPUs (AMD EPYC), summing to 54 min.", "r²SCAN single point (20 atoms, 32 k-points): 7 s on 4 vCPUs (AMD EPYC).", "r²SCAN ΔSCF core-level binding energy from a ground state and a spin-polarised core-hole run, 3 runs (40 atoms, 16 k-points): 59 s to 1.8 min each on 16 vCPUs (AMD EPYC), summing to 4.3 min.", "Together these used 30 vCPU-hours."]}}